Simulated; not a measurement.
{"formula": "Sr3BCNCl2", "space_group": "Pnma", "property": "surface energy and band edges", "of": {"face": "(1 0 1)", "termination": "half a plane of Sr, with C at 0.09 Å, half a plane of Sr at 0.40 Å and Cl at 0.79 Å beneath it as cut"}, "method": {"name": "r²SCAN on a slab, with HSE06 for the band edges that are marked so", "program": "dft", "known_error": "In our tests on ten faces, ionisation energies were on average 0.4 eV off in HSE06 and 0.8 in r²SCAN, and up to 1.1 and 1.7 too low (MgO), and seven faces' affinities 0.3 and 0.4 eV off on average, and up to 0.9 and 1.2; the surface energy is untested."}, "notes": ["The band edges are the crystal's own, and leave out the face's states in the gap.", "The cut isn't flat, but goes round some atoms.", "The cut breaks 10.5 Sr–Cl (2.98 to 3.14 Å), 2.6 Sr–C (2.69 Å) and 2.6 Sr–N (2.54 Å) bonds per nm², for the two new faces together.", "The slab is bare and stoichiometric. A learned potential (PET-OMat) chose its cut and starting positions, from which r²SCAN relaxed it, with its middle held. A reconstruction may have been missed.", "The remaining notes are on the crystal's structure and ground state.", "The gap in r²SCAN is typically 20 to 30% too narrow, by our tests."], "caution": "Some of these results are doubtful; see the notes after them.", "values": {"surface_energy_J_per_m2": 0.57, "ionisation_energy_eV": 3.05, "electron_affinity_eV": 0.86, "ionisation_energy_hse06_eV": 3.43, "electron_affinity_hse06_eV": 0.68, "gap_at_face_eV": 1.67, "empty_surface_states_below_conduction_bottom_eV": 0.52, "tensile_surface_stress_averaged_over_directions_N_per_m": 0.8, "outer_atoms_move_out_from_slab_middle_A": {"Sr": -0.38}}, "structure": {"cell": {"a": 14.617, "b": 4.073, "c": 11.674}, "sites": [["Sr", "4c", 0.1111, 0.25, 0.1325], ["Sr", "4c", 0.3241, 0.25, 0.3016], ["Sr", "4c", 0.3573, 0.25, 0.9381], ["B", "4c", 0.2557, 0.25, 0.6089], ["C", "4c", 0.2849, 0.25, 0.7265], ["N", "4c", 0.2426, 0.25, 0.4935], ["Cl", "4c", -0.0028, 0.25, 0.3603], ["Cl", "4c", 0.0435, 0.25, 0.8915]], "relaxed_in": "r²SCAN", "starting_structure": "a calculated one from the Materials Project", "slab": {"atoms": 96, "thickness_A": 27.4, "surface_cell": {"a": 4.07, "b": 18.71, "gamma": 90.0}}}, "ground_state": {"method": "r²SCAN", "program": "dft", "energy_above_hull_meV_per_atom": 0, "magnetic_order": "none"}, "notes_on_the_results": {"notes": ["The lowest of the face's empty states lies only 1.38 eV under the vacuum level, and so may reach well outside the face."]}, "run_times": {"this_property": ["The learned potential PET-OMat, first guess at the structure, which DFT may not use (32 atoms): 13 s on 4 vCPUs (AMD EPYC).", "The learned potential PET-OMat, screening and relaxations of candidate slabs, 4 runs: from 4.5 min (at most 200 atoms, 2 faces) to 17 min (at most 128 atoms, 13 faces) on 16 vCPUs, summing to 34 min.", "r²SCAN relaxation in a fixed cell, 6 runs (cell with vacuum): from 21 s (32 atoms, 8 k-points, 6 steps) to 90 s (96 atoms, 6 k-points, 7 steps) on 16 vCPUs (AMD EPYC), summing to 5.1 min.", "r²SCAN single point, 9 runs: from 12 s (32 atoms, 10 k-points, cell with vacuum) to 81 s (64 atoms, 14 k-points, cell with vacuum) on 16 vCPUs, summing to 5.5 min.", "r²SCAN single point, 3 runs (32 atoms): from 24 s (6 k-points, cell with vacuum) to 27 s (30 k-points) on 4 vCPUs (AMD EPYC), summing to 78 s.", "r²SCAN single point with band energies, 3 runs (cell with vacuum): from 57 s (64 atoms, 10 k-points, bands at 21 k-points) to 2.7 min (96 atoms, 14 k-points, bands at 15 k-points) on 16 vCPUs (AMD EPYC), summing to 5.5 min.", "r²SCAN single point with band energies (32 atoms, 12 k-points, bands at 1 k-point): 22 s on 4 vCPUs (AMD EPYC).", "HSE06 single point with band energies (32 atoms, 12 k-points, bands at 2 k-points): 28 s on 32 vCPUs (AMD EPYC).", "HSE06 single point, 3 runs (cell with vacuum): from 53 s (32 atoms, 6 k-points) to 3.1 min (64 atoms, 4 k-points) on 16 vCPUs, summing to 5.2 min.", "Together these used 15 vCPU-hours.", "These runs were for 3 cuts of its faces together."]}}